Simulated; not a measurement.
{"formula": "Ca3Ga2P4", "space_group": "Pnnm", "property": "band gap under pressure", "method": {"name": "r²SCAN, from cells of slightly less and more volume with the shape and atoms relaxed, at 0 K", "program": "dft", "known_error": "In our tests of r²SCAN on nine mostly stiff crystals without moments, the gap's dE/d ln V was on average 1.0 eV from the measured one and its dE/dP 7 meV per GPa, though a soft crystal's error per GPa can be many times that."}, "caution": "Some of these results are doubtful; see the notes after them.", "values": {"gap_slope_with_pressure_meV_per_GPa": null, "gap_slope_with_log_volume_eV": null, "least_direct_gap_slope_with_log_volume_eV": null, "hydrostatic_bulk_modulus_GPa": 53.6}, "structure": {"cell": {"a": 6.474, "b": 15.304, "c": 4.01}, "sites": [["Ca", "2a", 0, 0, 0], ["Ca", "4g", 0.2856, 0.1974, 0], ["Ga", "4g", 0.1304, 0.4148, 0], ["P", "4g", 0.2333, 0.5654, 0], ["P", "4g", 0.2507, 0.836, 0]], "relaxed_in": "r²SCAN", "starting_structure": "a calculated one from the Alexandria database"}, "ground_state": {"method": "r²SCAN", "program": "dft", "energy_above_hull_meV_per_atom": 0, "band_gap_eV": 0.95, "magnetic_order": "none"}, "notes_on_the_results": {"notes": ["With 2% less and more volume (steps of 0.02 in ln V), and the shape and atoms relaxed, the pressure changes by +1.14 and −1.01 GPa, which is a bulk modulus of 53.6 GPa. Each 1% of volume changes a by 0.64%, b by 0.18% and c by 0.19%.", "The r²SCAN gap changes by −36 meV when squeezed and by +24 meV when stretched. Those make no single slope. The squeezed side alone gives a dE/d ln V of 1.79 eV and the stretched side 1.20, and neither counts as a result.", "The least direct gap changes by −36 meV when squeezed and by +24 meV when stretched. Those make no single slope. The squeezed side alone gives a dE/d ln V of 1.79 eV and the stretched side 1.20, and neither counts as a result.", "The remaining notes are on the crystal's structure and ground state.", "At its size, the gap in r²SCAN is typically 20 to 40% too narrow, by our tests, and can be under half the real one."]}, "run_times": {"this_property": ["r²SCAN relaxation in a fixed cell, 8 runs (18 atoms, 100 k-points): from 11 s (1 step) to 24 s (5 steps) on 16 vCPUs (AMD EPYC), summing to 2.3 min.", "r²SCAN single point with band energies, 3 runs (18 atoms, bands at 34 k-points): from 9 s to 11 s (both of those: 56 k-points) on 16 vCPUs (AMD EPYC), summing to 30 s.", "Together these used 44 vCPU-minutes."]}}